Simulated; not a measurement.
{"formula": "Bi24V2O41", "space_group": "P222", "property": "orbital make-up of the electronic states", "method": {"name": "r²SCAN, with Löwdin's projections of the states", "program": "our DFT code", "known_error": "In our tests on 61 crystals, our DFT code and VASP agreed within 0.05 eV on a centre and 1 point on a share nine times in ten, but another choice of orbitals often changes a share by 10 to 60% of itself, and typically moves a centre by 0.1 eV, or by 0.3 for an early metal's d and 0.7 for a metal's p."}, "notes": ["Our DFT code projects the states on free atoms' orbitals, made orthogonal by Löwdin's method, and our own script averages over energy, so counts and shares are approximate.", "A shell's centre is the mean energy of the middle 80% of its filled states, over all its element's atoms, and its marks are the means around their 10% and 90% points. Its count includes its share of the bonds, so a formally empty shell has one too.", "What a shell has below the lowest energy that is counted, as in the 2s bands of N, O and F, is left out, so its count can be short.", "Energies are from the valence-band top, and states are counted down to −12 eV, or −17 for Bi 6s. A shell may have gaps between its marks, so its centre is a mean and needn't be a level. Weight in a distant band can pull a mark far out, and the centre too.", "The shares of the highest filled and the lowest empty state are means over any states that are degenerate with them. Those within 0.3 eV can differ, since a flatter band nearby can outweigh that state.", "The rest of the states lies in shells that aren't named, such as most elements' outer s, or in no orbital, as between the atoms. Most metals' empty p shells aren't projected on, so their neighbours' counts and shares take in part of that weight.", "These states are calculated without spin–orbit coupling, which would split Bi 6p.", "The remaining notes are on the crystal's structure and ground state.", "With spin–orbit coupling a gap in r²SCAN is usually too narrow, so it needn't be nearer the real one than the gap without."], "caution": "The crystal's structure or ground state is in some doubt; see the notes after the results.", "values": {"filled_shells": {"Bi 6s": {"electrons_per_atom": 1.7, "centre_eV": -8.82, "lower_mark_eV": -10.7, "upper_mark_eV": -1.8}, "Bi 6p": {"electrons_per_atom": 1.4, "centre_eV": -4.02, "lower_mark_eV": -5.6, "upper_mark_eV": -1.9}, "V 3d": {"electrons_per_atom": 3.0, "centre_eV": -3.99, "lower_mark_eV": -5.0, "upper_mark_eV": -2.5}, "O 2p": {"electrons_per_atom": 5.0, "centre_eV": -3.06, "lower_mark_eV": -6.0, "upper_mark_eV": -1.4}}, "shares_within_0.3_eV_of_the_valence_band_top_percent": {"O 2p": 76, "Bi 6s": 13, "Bi 6p": 7, "V 3d": 1, "the rest": 3}, "shares_within_0.3_eV_of_the_conduction_band_bottom_percent": {"Bi 6p": 59, "O 2p": 13, "V 3d": 9, "Bi 6s": 4, "the rest": 14}, "shares_of_the_highest_filled_state_percent": {"O 2p": 78, "Bi 6s": 13, "Bi 6p": 6, "V 3d": 1, "the rest": 2}, "shares_of_the_lowest_empty_state_percent": {"Bi 6p": 66, "O 2p": 10, "Bi 6s": 6, "V 3d": 2, "the rest": 16}}, "structure": {"cell": {"a": 10.271, "b": 10.265, "c": 10.322}, "sites": [["Bi", "4u", 0.0288, 0.3191, 0.8233], ["Bi", "4u", 0.1763, 0.0274, 0.6769], ["Bi", "4u", 0.1788, 0.3234, 0.4719], ["Bi", "4u", 0.3217, 0.4812, 0.1696], ["Bi", "4u", 0.3359, 0.1663, 0.9817], ["Bi", "4u", 0.4745, 0.1791, 0.3214], ["V", "1a", 0, 0, 0], ["V", "1h", 0.5, 0.5, 0.5], ["O", "1b", 0.5, 0, 0], ["O", "4u", 0.0079, 0.2563, 0.3662], ["O", "4u", 0.0951, 0.0959, 0.0983], ["O", "4u", 0.1333, 0.4917, 0.7586], ["O", "4u", 0.2032, 0.2, 0.796], ["O", "4u", 0.2443, 0.1344, 0.5073], ["O", "4u", 0.2632, 0.3692, 0.0038], ["O", "4u", 0.2993, 0.2998, 0.2986], ["O", "4u", 0.3655, 0.0082, 0.2609], ["O", "4u", 0.4033, 0.402, 0.5946], ["O", "4u", 0.4962, 0.2479, 0.8679]], "relaxed_in": "r²SCAN", "starting_structure": "a calculated one from the Materials Project"}, "ground_state": {"method": "r²SCAN", "program": "our DFT code", "energy_above_hull_meV_per_atom": 0, "magnetic_order": "none"}, "notes_on_the_results": {"notes": ["The remaining notes are on the crystal's structure and ground state.", "The ground state's band edges weren't searched for again with spin–orbit coupling, so its gap with that may be too wide.", "Without spin–orbit coupling, a wide gap in r²SCAN of an oxide of Bi is typically within about 10% of the measured edge of absorption."]}, "run_times": {"this_property": ["Our DFT code, r²SCAN single point with density of states (67 atoms, 3×3×3 k-mesh, 6×6×6 k-mesh for the density of states): 17 min on 16 vCPUs (AMD EPYC)."]}}